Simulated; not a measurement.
{"formula": "VPt3", "space_group": "I4/mmm", "property": "surface energy and work function", "of": {"face": "(0 0 1)", "termination": "half a plane of Pt, with VPt at 1.98 Å beneath it as cut"}, "method": {"name": "r²SCAN on a slab", "program": "dft", "known_error": "In our r²SCAN tests on four faces of Fe and Ni, work functions were 0.25 to 1.0 eV too low, and Fe's mean surface energy matched measurement; other magnets' are untested."}, "notes": ["The slab was started in the crystal's magnetic order, and no other was tried at the face.", "The surface stress is rough: in our test on one face of a metal, it went from 0.8 to 1.9 N/m with the mesh and the thickness.", "The moments are sizes, for each element's outermost atoms, however deep those lie. Each is within a sphere whose radius is about 0.4 of its atom's shortest bond, so a change in that bond at the face changes the value by that alone.", "The cut leaves half of one plane on each side, and a face that ends in a whole plane can have very different values.", "The cut breaks 40.2 Pt–Pt (2.73 to 2.76 Å) and 26.8 V–Pt (2.76 Å) bonds per nm², for the two new faces together.", "The slab is bare and stoichiometric. A learned potential (PET-OMat) chose its cut and starting positions, from which r²SCAN relaxed it. A reconstruction may have been missed, and no other thickness was tried.", "The values leave out spin–orbit coupling.", "The remaining notes are on the crystal's structure and ground state.", "r²SCAN can give a metal moments that are too large, or that the real one lacks, and can choose the wrong order."], "values": {"surface_energy_J_per_m2": 2.02, "work_function_eV": 4.87, "tensile_surface_stress_averaged_over_directions_N_per_m": 3.0, "outer_atoms_move_out_from_slab_middle_A": {"Pt": -0.41}, "moment_within_spheres_of_topmost_atoms_μB": {"V": 0.08}, "their_moment_within_spheres_in_the_crystal_μB": {"V": 1.37}}, "structure": {"cell": {"a": 3.861, "c": 7.91}, "sites": [["V", "2a", 0, 0, 0], ["Pt", "2b", 0, 0, 0.5], ["Pt", "4d", 0, 0.5, 0.25]], "relaxed_in": "r²SCAN", "starting_structure": "a measured one from the Crystallography Open Database", "slab": {"atoms": 24, "thickness_A": 11.9, "surface_cell": {"a": 5.46, "b": 5.46, "gamma": 90.0}}}, "ground_state": {"method": "r²SCAN", "program": "dft", "energy_above_hull_meV_per_atom": 0, "magnetic_order": "antiferromagnetic"}, "run_times": {"this_property": ["The learned potential PET-OMat, first guess at the structure, which DFT may not use (8 atoms): 8 s on 4 vCPUs (AMD EPYC).", "The learned potential PET-OMat, screening and relaxations of candidate slabs, 3 runs (at most 96 atoms): from 32 s (1 face) to 2.4 min (13 faces) on 16 vCPUs (AMD EPYC), summing to 3.5 min.", "r²SCAN relaxation in a fixed cell, 5 runs (24 atoms, spin-polarised, cell with vacuum): from 1.9 min (56 k-points, 4 steps) to 4.3 min (40 k-points, 5 steps) on 16 vCPUs, summing to 16 min.", "r²SCAN single point, 8 runs (spin-polarised): from 40 s (8 atoms, 1,700 k-points) to 3.9 min (24 atoms, 96 k-points, cell with vacuum) on 16 vCPUs (AMD EPYC), summing to 17 min.", "Together these used 9.7 vCPU-hours.", "These runs were for 5 cuts of its faces together."]}}